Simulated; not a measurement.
{"subject": "Diffusion of P in place of Ni, with one Ni vacancy, along the Σ3 (112)[1-10] symmetric tilt boundary of NiAl (CsCl type)", "series": ["Vacancies, alone or with a guest, diffusing along the Σ3 (112)[1-10] symmetric tilt boundary of NiAl (CsCl type), in which the moving element changes", "Diffusion of P in place of Ni, with one Ni vacancy, along grain boundaries of NiAl (CsCl type), in which the boundary changes"], "method": "Plane-wave PAW r²SCAN, at a cutoff of 480 eV, with no spin–orbit coupling, zero-point energy, tunnelling or entropy. The periodic cell has 176 sites and one defect, 9.5 Å from its images. Its size is fixed, as are the atoms at its second boundary, 13.0 Å away. The perfect crystal's cell has 128 sites, and meshes that are about as dense. A learned potential proposed the defect's forms and the hops between them, some of several atoms at once, within about 4.5 Å of the boundary. An optimiser of ours then relaxed on r²SCAN's forces the forms that might be lowest, and the forms and saddles of the lowest routes, aiming at 0.03 eV/Å, on 5 k-points and with a Gaussian smearing of 0.25 eV. Those runs had no spin. It passed by those of the host's hops that the potential, corrected by the case's DFT results, put about 0.3 eV or more under their route's top. For some lesser hop it found only a path that stays under the route's top, and no saddle. Hops in which atoms pass from site to site in a ring round the cell, or that take an antisite about half its width from the rest of the defect, were left out. Each relaxed hop was traced from end to end, in steps that move no atom by more than about 1 Å, so a short one may have no points but its ends and its top. No frequencies were calculated. Each energy is a single point on 29 k-points, with a search for lower electronic states, extrapolated from a smearing of 0.15 eV. There the program solves a few k-points and interpolates to the rest, and the search's trials take a coarser mesh. The other methods are such single points on r²SCAN's deciding structures, on 29 k-points, scaled to their own volume of NiAl: PBEsol (360 eV, lengths × 0.9993) and RPBE (360 eV, lengths × 1.0186). Lengths, charges and moments are r²SCAN's. A route is a chain of hops that carries P on without end, at least partly along the named direction, and its migration barrier is its highest point over that defect's lowest form. A guest and its vacancy or extra atom travel together, within about half the cell's width, so routes on which they part are left out. Of the host's atoms only Ni was sent from site to site, so forms and routes with antisites weren't sought, though any that turned up count. They could raise or lower the barrier. Each migration barrier counts from the lowest state in its own cell, so where the boundary binds the mover it can have a higher one than the crystal and still carry more.", "known_errors": "In random cases without a gap, a second search, twice as hard and on another potential, changed the easiest direction's value by 0.03 eV on average (2% of the mean value), and by over 0.1 eV in 4 of 32, and the other direction's by 0.02 eV on average (1% of the mean value), and by over 0.1 eV in 3 of 32. In tests, mostly of metals' grain boundaries, a new search in a cell of about twice the area changed the easiest direction's value by 0.15 eV on average (8% of the mean value), and by over 0.1 eV in 7 of 12, and the other direction's by 0.13 eV on average (6% of the mean value), and by over 0.1 eV in 3 of 11. One ordered boundary or interface at 0 K isn't a real one, which is more disordered and has many routes. ", "lab_check": "Too few measurements could be compared to pass or fail our migration barriers in conducting compounds. The mean error of r²SCAN was 1.56 eV for 3 loosely measured activation energies of guests in films of TiN (205% of their size, with all of ours too high). Such measurements disagree widely, and a film may have open gaps between its grains.", "clean_boundary": {"method": "r²SCAN", "crystal": "CsCl type", "sigma": 3, "disorientation_deg": 60.0, "energy_J_m2": 0.427, "excess_volume_A": 0.12, "roomiest_hole_radius_A": 1.81, "roomiest_hole_radius_in_the_bulk_A": 1.6, "repeat_in_coincidence_cells": 1, "found_by": "A search of 1,011 trials on interatomic potentials, ranked by the learned PET-MAD, varied the grains' slide, the boundary's number of atoms and its repeat, at the crystal's composition. r²SCAN relaxed the lowest candidates, and this is the lowest of those that ended soundly, or the simplest that ties with it."}, "doubts": ["Some of these results are doubtful; see the notes after them."], "in_the_perfect_crystal": [{"defect": "P in place of Ni, with one Ni vacancy", "searched": {"PET-MAD": {"starts": 20, "forms": 11, "paths": 55}, "r²SCAN": {"forms": 5, "paths": 3}}, "forms": [{"form": "A", "P": {"neighbours_A": {"Al": [2.49, 2.49, 2.5, 2.5, 2.59, 2.59, 2.6, 2.6], "Ni": [2.86, 2.87, 2.88, 2.89, 3.11]}, "next_atom_beyond_those_A": 3.97, "Voronoi_volume_A3": 12.9, "from_the_nearest_Ni_site_A": 0.13, "Bader_charge_e": -2.21}, "emptiest_Ni_site_before_it_was_emptied": {"neighbours_A": {"Al": [2.48, 2.48, 2.48, 2.48, 2.48, 2.48, 2.48, 2.48], "Ni": [2.86, 2.86, 2.86, 2.86, 2.86, 2.86]}, "next_atom_beyond_those_A": 4.05, "Voronoi_volume_A3": 11.7}, "nearest_atom_to_that_site_now_A": 2.43, "P_to_that_A": 2.73, "over_the_lowest_form_eV": {"r²SCAN": 0.0}}, {"form": "B", "P": {"neighbours_A": {"Al": [2.5, 2.5, 2.51, 2.51, 2.63, 2.64, 2.64, 2.8], "Ni": [2.57, 2.58, 2.59, 3.16, 3.17, 3.17]}, "next_atom_beyond_those_A": 3.78, "Voronoi_volume_A3": 12.6, "from_the_nearest_Ni_site_A": 0.36}, "emptiest_Ni_site_before_it_was_emptied": {"neighbours_A": {"Al": [2.48, 2.48, 2.48, 2.48, 2.48, 2.48, 2.48, 2.48], "Ni": [2.86, 2.86, 2.86, 2.86, 2.86, 2.86]}, "next_atom_beyond_those_A": 4.05, "Voronoi_volume_A3": 11.7}, "nearest_atom_to_that_site_now_A": 2.1, "P_to_that_A": 4.6, "over_the_lowest_form_eV": {"r²SCAN": 0.01}}, {"form": "C", "P": {"neighbours_A": {"Ni": [2.25, 2.34, 2.34, 2.36, 2.38, 2.38], "Al": [2.59, 2.72, 2.72, 2.86]}, "next_atom_beyond_those_A": 3.01, "Voronoi_volume_A3": 12.0, "from_the_nearest_Ni_site_A": 2.25, "Bader_charge_e": -0.83}, "antisites": ["Al on Ni, 4.0 Å from the empty site", "P on Al, 2.5 Å from the empty site"], "element_of_the_empty_site": "Ni", "emptiest_Ni_site_before_it_was_emptied": {"neighbours_A": {"Al": [2.48, 2.48, 2.48, 2.48, 2.48, 2.48, 2.48, 2.48], "Ni": [2.86, 2.86, 2.86, 2.86, 2.86, 2.86]}, "next_atom_beyond_those_A": 4.05, "Voronoi_volume_A3": 11.7}, "nearest_atom_to_that_site_now_A": 0.13, "P_to_that_A": 2.71, "host_atoms_well_off_their_sites": 1, "over_the_lowest_form_eV": {"r²SCAN": 0.39}}, {"form": "D", "P": {"neighbours_A": {"Ni": [2.23, 2.29, 2.32, 2.32, 2.33, 2.34]}, "next_atom_beyond_those_A": 2.67, "Voronoi_volume_A3": 11.9, "from_the_nearest_Ni_site_A": 2.23, "Bader_charge_e": -0.77}, "antisites": ["Al on Ni, 2.9 Å from the empty site", "P on Al, 2.5 Å from the empty site"], "element_of_the_empty_site": "Ni", "emptiest_Ni_site_before_it_was_emptied": {"neighbours_A": {"Al": [2.48, 2.48, 2.48, 2.48, 2.48, 2.48, 2.48, 2.48], "Ni": [2.86, 2.86, 2.86, 2.86, 2.86, 2.86]}, "next_atom_beyond_those_A": 4.05, "Voronoi_volume_A3": 11.7}, "nearest_atom_to_that_site_now_A": 0.08, "P_to_that_A": 2.73, "host_atoms_well_off_their_sites": 1, "over_the_lowest_form_eV": {"r²SCAN": 0.63}}], "main_hops": [{"hop": 1, "between_forms": ["A", "A"], "atoms_that_move_A": [["P", 2.6]], "P_at_the_top": {"neighbours_A": {"Al": [2.26, 2.26, 2.26, 2.27]}, "next_atom_beyond_those_A": 3.27, "Voronoi_volume_A3": 15.8, "Bader_charge_e": -2.0}, "top_over_its_two_ends_eV": {"r²SCAN": [1.76, 1.76]}, "top_over_the_lowest_form_eV": {"r²SCAN": 1.76}}, {"hop": 2, "between_forms": ["C", "D"], "atoms_that_move_A": [["Ni", 2.77]], "Ni_at_the_top": {"neighbours_A": {"P": [2.04], "Al": [2.28, 2.32, 2.57, 2.66], "Ni": [2.66, 2.75, 2.78]}, "next_atom_beyond_those_A": 3.1, "Voronoi_volume_A3": 14.5}, "top_over_its_two_ends_eV": {"r²SCAN": [1.59, 1.36]}, "top_over_the_lowest_form_eV": {"r²SCAN": 1.99}}], "lowest_route_in_any_direction": {"hops_in_a_repeat": 9, "repeat_A": 2.86, "highest_hop": 2, "migration_barrier_eV": {"r²SCAN": 1.99, "PBEsol": 1.95, "RPBE": 1.82}}}], "at_the_boundary": [{"defect": "P in place of Ni, with one Ni vacancy", "searched": {"PET-MAD": {"starts": 76, "forms": 86, "paths": 586}, "r²SCAN": {"forms": 16, "paths": 12, "further_tops_looked_at": 15}}, "forms": [{"form": "A", "P": {"height_A": 0.01, "neighbours_A": {"Ni": [2.33, 2.33], "Al": [2.42, 2.42, 2.53, 2.53]}, "next_atom_beyond_those_A": 3.11, "Voronoi_volume_A3": 15.0, "from_the_nearest_Ni_site_A": 1.35}, "emptiest_Ni_site_before_it_was_emptied": {"height_A": 1.26, "neighbours_A": {"Al": [2.45, 2.45, 2.45, 2.46, 2.51, 2.54, 2.54], "Ni": [2.52, 2.82, 2.85, 2.85, 2.88, 2.88]}, "next_atom_beyond_those_A": 3.54, "Voronoi_volume_A3": 12.0}, "nearest_atom_to_that_site_now_A": 1.36, "P_to_that_A": 1.36, "over_the_lowest_form_eV": {"r²SCAN": 0.0}}, {"form": "B", "P": {"height_A": 0.89, "neighbours_A": {"Ni": [2.19, 2.49, 2.77], "Al": [2.5, 2.5, 2.57, 2.62, 2.63, 2.7, 2.87]}, "next_atom_beyond_those_A": 3.2, "Voronoi_volume_A3": 12.8, "from_the_nearest_Ni_site_A": 0.41}, "emptiest_Ni_site_before_it_was_emptied": {"height_A": 2.35, "neighbours_A": {"Al": [2.43, 2.43, 2.47, 2.49, 2.49, 2.5, 2.5, 2.52], "Ni": [2.85, 2.85, 2.89, 2.89, 2.9, 2.9]}, "next_atom_beyond_those_A": 4.01, "Voronoi_volume_A3": 11.8}, "nearest_atom_to_that_site_now_A": 2.32, "P_to_that_A": 3.0, "over_the_lowest_form_eV": {"r²SCAN": 0.58}}, {"form": "C", "P": {"height_A": 0.62, "neighbours_A": {"Ni": [2.13, 2.41, 2.43], "Al": [2.35, 2.56, 2.6, 2.66, 2.69, 2.79]}, "next_atom_beyond_those_A": 2.97, "Voronoi_volume_A3": 12.5, "from_the_nearest_Ni_site_A": 0.77}, "emptiest_Ni_site_before_it_was_emptied": {"height_A": 1.26, "neighbours_A": {"Al": [2.45, 2.45, 2.45, 2.46, 2.51, 2.54, 2.54], "Ni": [2.52, 2.82, 2.85, 2.85, 2.88, 2.88]}, "next_atom_beyond_those_A": 3.54, "Voronoi_volume_A3": 12.0}, "nearest_atom_to_that_site_now_A": 2.28, "P_to_that_A": 4.15, "over_the_lowest_form_eV": {"r²SCAN": 0.64}}, {"form": "D", "P": {"height_A": 1.35, "neighbours_A": {"Ni": [2.22, 2.23, 2.25, 2.27], "Al": [2.49, 2.54, 2.66, 2.68]}, "next_atom_beyond_those_A": 2.9, "Voronoi_volume_A3": 12.0, "from_the_nearest_Ni_site_A": 2.18}, "antisites": ["Al on Ni, 2.9 Å from the empty site", "P on Al, 2.6 Å from the empty site"], "element_of_the_empty_site": "Ni", "emptiest_Ni_site_before_it_was_emptied": {"height_A": 0.0, "neighbours_A": {"Al": [2.48, 2.48, 2.52, 2.52, 2.55, 2.55, 2.55, 2.55], "Ni": [2.88, 2.88, 2.88, 2.88, 2.89, 2.89]}, "next_atom_beyond_those_A": 4.04, "Voronoi_volume_A3": 12.3}, "nearest_atom_to_that_site_now_A": 2.44, "P_to_that_A": 2.61, "host_atoms_well_off_their_sites": 1, "over_the_lowest_form_eV": {"r²SCAN": 0.94}}, {"form": "E", "P": {"height_A": 0.01, "neighbours_A": {"Al": [2.43, 2.46, 2.53, 2.54, 2.56, 2.68, 2.82, 2.88], "Ni": [2.45, 2.99]}, "next_atom_beyond_those_A": 3.07, "Voronoi_volume_A3": 13.5, "from_the_nearest_Ni_site_A": 0.33}, "emptiest_Ni_site_before_it_was_emptied": {"height_A": 1.26, "neighbours_A": {"Al": [2.45, 2.45, 2.45, 2.46, 2.51, 2.54, 2.54], "Ni": [2.52, 2.82, 2.85, 2.85, 2.88, 2.88]}, "next_atom_beyond_those_A": 3.54, "Voronoi_volume_A3": 12.0}, "nearest_atom_to_that_site_now_A": 2.39, "P_to_that_A": 2.59, "over_the_lowest_form_eV": {"r²SCAN": 1.23}}, {"form": "F", "P": {"height_A": 0.04, "neighbours_A": {"Al": [2.4, 2.49, 2.54, 2.54, 2.58, 2.75, 2.87, 3.0], "Ni": [2.44, 2.44, 2.98]}, "next_atom_beyond_those_A": 3.11, "Voronoi_volume_A3": 13.2, "from_the_nearest_Ni_site_A": 0.44}, "emptiest_Ni_site_before_it_was_emptied": {"height_A": 1.26, "neighbours_A": {"Al": [2.45, 2.45, 2.45, 2.46, 2.51, 2.54, 2.54], "Ni": [2.52, 2.82, 2.85, 2.85, 2.88, 2.88]}, "next_atom_beyond_those_A": 3.54, "Voronoi_volume_A3": 12.0}, "nearest_atom_to_that_site_now_A": 2.35, "P_to_that_A": 2.96, "over_the_lowest_form_eV": {"r²SCAN": 1.23}}, {"form": "G", "P": {"height_A": 0.09, "neighbours_A": {"Ni": [2.25, 2.36], "Al": [2.42, 2.45, 2.46, 2.52, 2.63, 2.73, 2.76]}, "next_atom_beyond_those_A": 3.06, "Voronoi_volume_A3": 12.6, "from_the_nearest_Ni_site_A": 0.68}, "antisites": ["Al on Ni, 2.8 Å from the empty site", "Al on Ni, 4.0 Å from the empty site", "Ni on Al, 2.4 Å from the empty site", "Ni on Al, 4.7 Å from the empty site"], "element_of_the_empty_site": "Ni", "emptiest_Ni_site_before_it_was_emptied": {"height_A": 2.35, "neighbours_A": {"Al": [2.43, 2.43, 2.47, 2.49, 2.49, 2.5, 2.5, 2.52], "Ni": [2.85, 2.85, 2.89, 2.89, 2.9, 2.9]}, "next_atom_beyond_those_A": 4.01, "Voronoi_volume_A3": 11.8}, "nearest_atom_to_that_site_now_A": 2.26, "P_to_that_A": 3.7, "host_atoms_well_off_their_sites": 4, "over_the_lowest_form_eV": {"r²SCAN": 2.39}}], "main_hops": [{"hop": 1, "between_forms": ["D", "E"], "atoms_that_move_A": [["P", 2.52], ["Al", 2.09]], "P_at_the_top": {"height_A": 0.83, "neighbours_A": {"Ni": [2.14], "Al": [2.35, 2.36, 2.36, 2.47, 2.65]}, "next_atom_beyond_those_A": 2.96, "Voronoi_volume_A3": 14.2}, "top_over_its_two_ends_eV": {"r²SCAN": [1.31, 1.02]}, "top_over_the_lowest_form_eV": {"r²SCAN": 2.26}}, {"hop": 2, "between_forms": ["one that isn't listed", "G"], "atoms_that_move_A": [["Ni", 2.01], ["Al", 1.99], ["Al", 1.98], ["Ni", 1.97]], "Ni_at_the_top": {"height_A": 1.12, "neighbours_A": {"Al": [2.33, 2.46, 2.47, 2.47, 2.5, 2.56], "Ni": [2.44, 2.74]}, "next_atom_beyond_those_A": 3.06, "Voronoi_volume_A3": 13.5}, "top_over_the_lowest_form_eV": {"r²SCAN": 2.71}}, {"hop": 3, "between_forms": ["F", "G"], "atoms_that_move_A": [["Ni", 2.31], ["Al", 1.87], ["Ni", 1.83], ["Al", 1.83]], "Ni_at_the_top": {"height_A": 1.67, "neighbours_A": {"Al": [2.32, 2.41, 2.47, 2.6, 2.64], "Ni": [2.53, 2.58, 2.69]}, "next_atom_beyond_those_A": 3.0, "Voronoi_volume_A3": 13.9}, "top_over_its_two_ends_eV": {"r²SCAN": [1.54, 0.38]}, "top_over_the_lowest_form_eV": {"r²SCAN": 2.77}}, {"hop": 4, "between_forms": ["C", "B"], "atoms_that_move_A": [["Ni", 2.94]], "Ni_at_the_top": {"height_A": 1.56, "neighbours_A": {"Al": [2.28, 2.29, 2.32]}, "next_atom_beyond_those_A": 2.6, "Voronoi_volume_A3": 14.7}, "top": "A saddle that converged only to 0.07 eV/Å.", "top_over_its_two_ends_eV": {"r²SCAN": [2.23, 2.29]}, "top_over_the_lowest_form_eV": {"r²SCAN": 2.87}}], "lowest_route_along_[1-10]": {"highest_hop": 3, "migration_barrier_eV": {"r²SCAN": 2.77, "PBEsol": 2.55, "RPBE": 2.33}}, "lowest_route_along_[11-1]": {"hops_in_a_repeat": 10, "repeat_A": {"[1-10]": 0.0, "[11-1]": 4.96}, "highest_hop": 4, "migration_barrier_eV": {"r²SCAN": 2.87, "PBEsol": 2.62, "RPBE": 2.43}}}], "result": {"in the perfect crystal": {"migration_barrier_eV": {"r²SCAN": 1.99, "PBEsol": 1.95, "RPBE": 1.82}}, "along [1-10]": {"migration_barrier_eV": {"r²SCAN": 2.77, "PBEsol": 2.55, "RPBE": 2.33}}, "along [11-1]": {"migration_barrier_eV": {"r²SCAN": 2.87, "PBEsol": 2.62, "RPBE": 2.43}}, "segregation_energy_eV_negative_if_bound": {"r²SCAN": -1.22, "PBEsol": -1.12, "RPBE": -1.05}, "easiest_top_over_the_lowest_state_in_the_perfect_crystal_eV": {"r²SCAN": 1.55, "PBEsol": 1.43, "RPBE": 1.27}, "easiest_direction_less_the_perfect_crystal_eV": {"r²SCAN": 0.78, "PBEsol": 0.59, "RPBE": 0.51}, "agreement": "The methods agree on the sign. In r²SCAN, PBEsol and RPBE the migration barrier is higher along the boundary. They span 0.27 eV, or 35% of the largest.", "with_the_segregation_energy_counted": {"about": "That difference plus the segregation energy is the change in the activation energy of the flux that this defect carries, while it's dilute and in equilibrium with the perfect crystal. A strongly bound one soon fills its sites, and then gains less. Another defect may carry more.", "easiest_direction_less_the_perfect_crystal_eV": {"r²SCAN": -0.44, "PBEsol": -0.53, "RPBE": -0.54}, "agreement": "The methods agree on the sign. In r²SCAN, PBEsol and RPBE that flux has a lower activation energy along the boundary. They span 0.10 eV, or 19% of the largest."}, "log10_rates": {"about": "The common logarithm of (kT/h) exp(−E/kT), per second, with that migration barrier as E. The prefactor is assumed, and entropies and correlation are left out, so it may be off by a few powers of ten. It's for a defect that is already there.", "at_100_C": {"easiest direction": {"r²SCAN": -24.5, "PBEsol": -21.5, "RPBE": -18.6, "spread": 5.9}, "perfect crystal": {"r²SCAN": -14.0, "PBEsol": -13.4, "RPBE": -11.7, "spread": 2.3}}, "at_400_C": {"easiest direction": {"r²SCAN": -7.6, "PBEsol": -5.9, "RPBE": -4.3, "spread": 3.3}, "perfect crystal": {"r²SCAN": -1.8, "PBEsol": -1.5, "RPBE": -0.5, "spread": 1.3}}}}, "structures": {"of": "P in place of Ni, with one Ni vacancy, at the boundary, relaxed in r²SCAN", "cell_A": [[8.0999, 4.9602, 0.0], [-8.0999, 4.9602, 0.0], [0.0, 0.0, 25.9508]], "boundary_at_z_A": 12.98, "symbols": "Al Al Al Al Al Al Al Al Al Al Al Al Ni Ni Ni Ni Ni Ni Ni Ni Ni Ni Ni Ni Al Al Al Al Al Al Al Al Al Al Al Al Al Al Al Al Al Al Al Al Al Al Al Al Al Al Al Al Al Al Al Al Al Al Al Al Al Al Al Al Al Al Al Al Al Al Al Al Al Al Al Al Al Al Al Al Al Al Al Al Al Al Al Al Al Al Al Al Al Al Al Al Al Al Al Al Ni Ni Ni Ni Ni Ni Ni Ni Ni Ni Ni Ni Ni Ni Ni Ni Ni Ni Ni Ni Ni Ni Ni Ni Ni Ni Ni Ni Ni Ni Ni Ni Ni Ni Ni Ni Ni Ni Ni Ni Ni Ni Ni Ni Ni Ni Ni Ni Ni Ni Ni Ni Ni Ni Ni Ni Ni Ni Ni Ni Ni Ni Ni Ni Ni Ni Ni Ni Ni Ni Ni Ni Ni Ni P", "lowest_form_A": [[-1.01, 5.8, 0.0], [-3.04, 7.44, 1.31], [-3.04, 7.44, 24.64], [3.04, 0.83, 0.0], [1.01, 2.48, 1.31], [1.01, 2.48, 24.64], [3.04, 5.8, 0.0], [1.01, 7.44, 1.31], [1.01, 7.44, 24.64], [7.09, 5.8, 0.0], [5.06, 7.44, 1.31], [5.06, 7.44, 24.64], [-1.01, 8.28, 0.0], [-3.04, 9.89, 1.26], [-3.04, 9.89, 24.69], [3.04, 3.32, 0.0], [1.01, 4.93, 1.26], [1.01, 4.93, 24.69], [3.04, 8.28, 0.0], [1.01, 9.89, 1.26], [1.01, 9.89, 24.69], [7.09, 8.28, 0.0], [5.06, 9.89, 1.26], [5.06, 9.89, 24.69], [-1.01, 9.1, 2.39], [-3.04, 5.79, 3.56], [-1.01, 7.45, 4.72], [-3.04, 9.1, 5.91], [-1.01, 5.78, 7.04], [-3.05, 7.44, 8.23], [-1.01, 9.11, 9.39], [-2.99, 5.76, 10.59], [-1.01, 7.49, 11.61], [-3.05, 9.11, 12.98], [-1.01, 7.5, 14.35], [-2.99, 5.76, 15.36], [-1.01, 9.11, 16.56], [-3.05, 7.44, 17.72], [-1.01, 5.77, 18.91], [-3.04, 9.1, 20.04], [-1.01, 7.44, 21.23], [-3.04, 5.79, 22.4], [-1.01, 9.1, 23.56], [3.04, 4.14, 2.38], [1.01, 0.83, 3.56], [3.04, 2.49, 4.72], [1.01, 4.14, 5.91], [3.04, 0.82, 7.06], [1.01, 2.47, 8.24], [3.04, 4.14, 9.4], [1.02, 0.81, 10.59], [3.05, 2.47, 11.66], [1.09, 4.09, 12.98], [3.05, 2.47, 14.29], [1.02, 0.81, 15.36], [3.04, 4.14, 16.55], [1.01, 2.47, 17.72], [3.04, 0.82, 18.89], [1.01, 4.14, 20.04], [3.04, 2.49, 21.23], [1.01, 0.83, 22.39], [3.04, 4.14, 23.57], [3.04, 9.1, 2.38], [1.01, 5.79, 3.56], [3.04, 7.45, 4.72], [1.02, 9.1, 5.91], [3.03, 5.78, 7.06], [1.02, 7.44, 8.24], [3.03, 9.1, 9.4], [0.96, 5.76, 10.59], [3.02, 7.43, 11.66], [1.03, 9.11, 12.98], [3.02, 7.43, 14.29], [0.96, 5.76, 15.36], [3.03, 9.1, 16.55], [1.02, 7.44, 17.72], [3.03, 5.78, 18.89], [1.02, 9.1, 20.04], [3.04, 7.45, 21.23], [1.01, 5.79, 22.4], [3.04, 9.1, 23.57], [7.09, 9.1, 2.38], [5.06, 5.79, 3.56], [7.09, 7.44, 4.72], [5.07, 9.1, 5.91], [7.09, 5.78, 7.06], [5.06, 7.43, 8.24], [7.09, 9.11, 9.44], [5.06, 5.77, 10.59], [7.08, 7.46, 11.66], [4.99, 9.05, 12.98], [7.08, 7.46, 14.3], [5.06, 5.77, 15.36], [7.09, 9.11, 16.51], [5.06, 7.43, 17.72], [7.09, 5.78, 18.89], [5.07, 9.1, 20.04], [7.09, 7.44, 21.23], [5.06, 5.79, 22.39], [7.09, 9.1, 23.57], [-1.01, 6.61, 2.35], [-3.04, 8.28, 3.58], [-1.01, 4.97, 4.72], [-3.04, 6.63, 5.87], [-1.01, 8.25, 7.08], [-3.04, 9.91, 8.23], [-1.01, 6.63, 9.32], [-3.04, 8.25, 10.61], [-3.06, 6.61, 12.98], [-3.04, 8.26, 15.34], [-1.01, 6.63, 16.63], [-3.04, 9.91, 17.72], [-1.01, 8.25, 18.87], [-3.04, 6.63, 20.08], [-1.01, 4.97, 21.23], [-3.04, 8.28, 22.37], [-1.01, 6.61, 23.6], [3.04, 1.64, 2.35], [1.01, 3.32, 3.58], [3.04, 0.01, 4.73], [1.01, 1.67, 5.88], [3.03, 3.29, 7.08], [1.0, 4.95, 8.26], [3.03, 1.64, 9.4], [1.04, 3.28, 10.59], [3.07, 0.04, 11.7], [0.96, 1.68, 12.97], [3.07, 0.04, 14.25], [1.04, 3.28, 15.37], [3.02, 1.65, 16.55], [1.0, 4.96, 17.69], [3.03, 3.29, 18.87], [1.01, 1.67, 20.07], [3.04, 0.01, 21.22], [1.01, 3.32, 22.37], [3.04, 1.64, 23.6], [3.04, 6.6, 2.35], [1.01, 8.29, 3.58], [3.03, 4.97, 4.73], [1.01, 6.63, 5.87], [3.04, 8.25, 7.08], [1.01, 9.91, 8.23], [3.05, 6.6, 9.4], [1.01, 8.26, 10.61], [3.0, 5.0, 11.7], [1.04, 6.61, 12.98], [3.0, 5.0, 14.25], [1.01, 8.26, 15.34], [3.05, 6.61, 16.55], [1.01, 9.91, 17.72], [3.04, 8.25, 18.87], [1.01, 6.63, 20.08], [3.03, 4.97, 21.22], [1.01, 8.28, 22.37], [3.04, 6.6, 23.6], [7.09, 6.61, 2.35], [5.06, 8.28, 3.58], [7.09, 4.96, 4.74], [5.06, 6.63, 5.88], [7.09, 8.25, 7.09], [5.07, 9.91, 8.26], [7.09, 6.61, 9.4], [5.04, 8.24, 10.58], [7.09, 5.0, 11.72], [5.11, 6.64, 12.97], [7.09, 5.0, 14.23], [5.04, 8.24, 15.37], [7.08, 6.61, 16.55], [5.08, 9.91, 17.69], [7.09, 8.25, 18.86], [5.06, 6.63, 20.07], [7.09, 4.96, 21.2], [5.06, 8.28, 22.37], [7.09, 6.61, 23.6], [-1.01, 5.5, 12.98]], "top_of_the_easiest_route_A": [[-1.01, 5.8, 0.0], [-3.04, 7.44, 1.31], [-3.04, 7.44, 24.64], [3.04, 0.83, 0.0], [1.01, 2.48, 1.31], [1.01, 2.48, 24.64], [3.04, 5.8, 0.0], [1.01, 7.44, 1.31], [1.01, 7.44, 24.64], [7.09, 5.8, 0.0], [5.06, 7.44, 1.31], [5.06, 7.44, 24.64], [-1.01, 8.28, 0.0], [-3.04, 9.89, 1.26], [-3.04, 9.89, 24.69], [3.04, 3.32, 0.0], [1.01, 4.93, 1.26], [1.01, 4.93, 24.69], [3.04, 8.28, 0.0], [1.01, 9.89, 1.26], [1.01, 9.89, 24.69], [7.09, 8.28, 0.0], [5.06, 9.89, 1.26], [5.06, 9.89, 24.69], [-1.01, 9.09, 2.38], [-3.04, 5.78, 3.56], [-1.01, 7.44, 4.73], [-3.02, 9.09, 5.9], [-1.01, 5.79, 7.07], [-3.03, 7.42, 8.23], [-0.98, 9.09, 9.43], [-3.02, 5.77, 10.54], [-1.0, 7.38, 11.79], [-3.04, 8.98, 13.03], [-1.05, 5.46, 13.97], [-3.11, 5.68, 15.52], [-1.0, 9.12, 16.43], [-3.01, 7.49, 17.73], [-1.01, 5.86, 18.85], [-3.04, 9.12, 20.04], [-1.01, 7.47, 21.22], [-3.04, 5.79, 22.4], [-1.01, 9.1, 23.56], [3.04, 4.13, 2.38], [1.01, 0.82, 3.56], [3.04, 2.47, 4.72], [1.02, 4.14, 5.9], [3.04, 0.81, 7.06], [1.02, 2.47, 8.24], [3.04, 4.12, 9.38], [0.99, 0.8, 10.6], [3.0, 2.55, 11.59], [1.09, 4.1, 12.91], [2.87, 2.6, 14.4], [1.12, 0.82, 15.46], [2.98, 4.14, 16.58], [0.99, 2.53, 17.69], [3.01, 0.84, 18.94], [1.0, 4.16, 20.05], [3.03, 2.48, 21.24], [1.01, 0.83, 22.39], [3.04, 4.13, 23.57], [3.04, 9.09, 2.38], [1.02, 5.78, 3.56], [3.04, 7.43, 4.72], [1.02, 9.1, 5.91], [3.05, 5.77, 7.06], [1.02, 7.43, 8.26], [3.04, 9.07, 9.41], [1.06, 5.78, 10.59], [3.03, 7.41, 11.67], [1.05, 9.04, 13.02], [3.18, 7.49, 14.34], [1.1, 5.79, 15.41], [3.06, 9.09, 16.61], [0.97, 7.48, 17.71], [3.03, 5.79, 18.92], [1.01, 9.12, 20.05], [3.03, 7.44, 21.24], [1.01, 5.79, 22.39], [3.03, 9.09, 23.58], [7.09, 9.1, 2.38], [5.07, 5.78, 3.56], [7.09, 7.44, 4.71], [5.06, 9.09, 5.89], [7.1, 5.78, 7.07], [5.08, 7.42, 8.22], [7.09, 9.07, 9.36], [5.1, 5.78, 10.57], [7.09, 7.4, 11.83], [5.03, 8.93, 12.84], [7.11, 5.83, 14.02], [4.98, 5.86, 15.45], [7.06, 9.16, 16.57], [5.08, 7.5, 17.66], [7.08, 5.84, 18.87], [5.06, 9.11, 20.08], [7.08, 7.47, 21.23], [5.06, 5.79, 22.39], [7.09, 9.1, 23.56], [-1.01, 6.6, 2.36], [-3.03, 8.28, 3.58], [-1.01, 4.96, 4.74], [-3.03, 6.61, 5.88], [-1.0, 8.25, 7.1], [-3.01, 9.9, 8.23], [-1.0, 6.61, 9.46], [-3.0, 8.3, 10.54], [-0.93, 4.89, 11.64], [-3.13, 8.3, 15.44], [-1.03, 6.68, 16.3], [-3.03, 9.98, 17.72], [-1.01, 8.33, 18.85], [-3.04, 6.64, 20.06], [-1.01, 5.0, 21.21], [-3.04, 8.28, 22.36], [-1.01, 6.61, 23.59], [3.04, 1.64, 2.35], [1.02, 3.32, 3.58], [3.04, 0.0, 4.72], [1.01, 1.66, 5.88], [3.05, 3.28, 7.07], [1.01, 4.95, 8.24], [3.04, 1.62, 9.39], [0.96, 3.29, 10.59], [3.04, 0.04, 11.72], [1.09, 1.6, 12.97], [3.02, 0.05, 14.25], [0.69, 3.25, 15.18], [3.08, 1.65, 16.64], [1.0, 5.01, 17.73], [3.03, 3.3, 18.89], [0.99, 1.69, 20.07], [3.03, 0.0, 21.24], [1.01, 3.33, 22.37], [3.04, 1.64, 23.6], [3.04, 6.6, 2.35], [1.02, 8.28, 3.58], [3.04, 4.96, 4.73], [1.02, 6.63, 5.9], [3.04, 8.23, 7.08], [1.02, 9.91, 8.25], [3.07, 6.58, 9.38], [1.02, 8.26, 10.64], [3.12, 4.97, 11.7], [1.02, 6.56, 13.03], [3.07, 5.01, 14.23], [1.17, 8.25, 15.39], [3.0, 6.6, 16.63], [0.98, 9.97, 17.73], [3.04, 8.25, 18.89], [1.01, 6.65, 20.07], [3.03, 4.96, 21.23], [1.01, 8.29, 22.36], [3.04, 6.6, 23.6], [7.09, 6.6, 2.35], [5.06, 8.28, 3.57], [7.09, 4.97, 4.73], [5.07, 6.61, 5.88], [7.1, 8.26, 7.05], [5.06, 9.89, 8.21], [7.1, 6.61, 9.41], [5.11, 8.25, 10.55], [7.07, 4.88, 11.83], [4.97, 6.5, 12.93], [7.14, 3.14, 14.1], [6.16, 8.02, 14.64], [7.12, 6.6, 16.5], [5.04, 9.96, 17.84], [7.07, 8.33, 18.87], [5.06, 6.64, 20.06], [7.08, 4.99, 21.21], [5.06, 8.28, 22.38], [7.08, 6.62, 23.59], [-3.63, 6.3, 13.08]]}, "notes_on_the_results": {"doubts": ["For P in place of Ni, with one Ni vacancy, at the boundary: its route along [1-10] passes a form with an atom on another element's site, and such routes weren't sought systematically.", "For P in place of Ni, with one Ni vacancy, at the boundary: its route along [11-1] passes a form with an atom on another element's site, and such routes weren't sought systematically.", "For P in place of Ni, with one Ni vacancy, at the boundary: its highest hop along [1-10] moves 4 atoms at once, by 7.8 Å in all, in a cell only 9.5 Å wide, so its barrier may depend on that width.", "For P in place of Ni, with one Ni vacancy, in the perfect crystal: its route in any direction passes a form with an atom on another element's site, and such routes weren't sought systematically."]}, "run_times": ["search for forms and paths on the learned potential PET-MAD (175 atoms): 4,518 s on 16 vCPUs (AMD EPYC).", "r²SCAN relaxations of forms, paths and saddles in the DFT code, 46 runs (127 to 175 atoms): 116 to 5,911 s each on 8 vCPUs (AMD EPYC, AMD EPYC 9755, Intel Xeon, Intel Xeon 6975P-C).", "search for forms and paths on the learned potential PET-MAD, 12 runs (127 to 175 atoms): 3 to 1,282 s each on 8 vCPUs (AMD EPYC, Intel Xeon).", "r²SCAN single point, with a search for lower electronic states, in the DFT code, 17 runs (127 to 175 atoms): 32 to 70 s each on one H100.", "PBEsol stresses of the perfect crystal, for its lattice, in the DFT code (2 atoms): 5 s on 16 vCPUs (AMD EPYC).", "PBEsol single point, with a search for lower electronic states, in the DFT code, 7 runs (127 to 175 atoms): 17 to 46 s each on one H100.", "RPBE stresses of the perfect crystal, for its lattice, in the DFT code (2 atoms): 7 s on 16 vCPUs (AMD EPYC).", "RPBE single point, with a search for lower electronic states, in the DFT code, 8 runs (127 to 175 atoms): 17 to 28 s each on one H100.", "r²SCAN single point, with a search for lower electronic states, in the DFT code, 2 runs (128 to 176 atoms): 32 to 45 s each on one H200.", "PBEsol single point, with a search for lower electronic states, in the DFT code, 2 runs (128 to 176 atoms): 20 to 24 s each on one H200.", "RPBE single point, with a search for lower electronic states, in the DFT code (176 atoms): 21 s on one H200."]}